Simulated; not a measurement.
{"material": "amorphous Si₀.₈Sc₀.₂O₁.₆₃N₀.₁₈ on monolayer WSe₂", "family": "amorphous insulators on monolayer channels", "design": {"channel": "WSe2", "host": "Si", "guest": "Sc", "share": 0.2, "nitrogen": 0.1}, "what": "one periodic stack of amorphous Si₀.₈Sc₀.₂O₁.₆₃N₀.₁₈ and monolayer WSe₂, with two interfaces", "formula": "Sc10W12H8N10O84Se24Si40", "method": "A stack is periodic, with one perfect trigonal prismatic sheet of 12 formula units between the two faces of a film of the insulator. The film was melted and quenched alone by the learned potential PET-MAD, with every mass set to 25 u, and four hydrogens on each face, which extra anions balance (two H₂O in an oxide). Restraints kept it within 21 Å, the anions apart, and each hydrogen on an anion near its face. That potential, with D3's dispersion, laid the sheet on the film and set the stack's height. Then r²SCAN+rVV10 relaxed its atoms for up to about eight steps at Γ, and r²SCAN at one other k-point lined up the sheet and the film's middle by the potentials at their atoms. The insulator's edges are medians over 6 cells of the glass alone, which PET-MAD quenched and r²SCAN relaxed. They are from PBE0 with 1/ε∞ of exact exchange, in one snapshot of PET-MAD's zero-point and 300 K vibrations. The sheet is cut from the 2H crystal, as r²SCAN+rVV10 relaxes that. Its edges are the free sheet's in HSE06, each moved as spin–orbit coupling moves r²SCAN's. The code is our DFT code, but for the crystal, the spin–orbit shifts and the glass's ε∞, which are VASP's.", "check_against_measurements": {"summary": "This method failed its check, against 20 barriers for holes by photoemission on MoS₂ and WS₂ of one or more layers. A change of insulator was 1.31 eV off (root mean square), where 0.5 was allowed and predicting no change gives 1.28. The values were 1.0 eV off, and the worst, one each of TiO₂ and ZnO, 2.5 eV. Three changes of channel on silica were 0.95 eV off, against 0.57. Six conduction edges by internal photoemission were from 0.4 eV too low to 1.4 eV too high. These figures are from before hydrogen was tethered to the anions in the melt. The channel's gap, which the barrier for electrons subtracts, is unchecked, as are the density, the permittivity and the bonds.", "properties": {}}, "caveats": ["The barriers rest on the dipoles of the film's faces, which the potential and the assumed amount of hydrogen set, and the standard errors leave that out. The potential feels no long-range field, and nothing keeps a film unpolarised. So a stack's barriers are for the film's middle, between faces whose own can differ by 2 eV. An insulator that is grown on a sheet may meet it quite differently, and its screening of the sheet's gap isn't included.", "A stack has a gap if r²SCAN gives it over 0.3 eV at its one k-point. The others are averaged in, and the mean is unsound if they are the majority.", "By our own rule, a cell is partly crystallised if its cations' strongest Bragg peak is over half a perfect crystal's. Glassy ones have 0.15 to 0.4 of it, and some lie between.", "The hybrid's gaps of these glasses can miss those of real films by about 2 eV either way. Silica's is 9.9 eV against a measured 8.9 (Afanas'ev and Stesmans, 2000).", "The quick quench leaves defects in some films, such as molecules of water, or silicon with under four anions."], "against_photoemission": "This very pair wasn't compared. In the check's SiO₂ on multilayer WSe₂, the insulator's conduction edge over the channel's valence edge is 0.41 eV below one group's measured value. Nitrogen moves the valence edge, and this design may miss by another amount.", "this_stack": {"electron_barrier_ev": 1.78, "hole_barrier_ev": 3.871, "r2scan_gap_at_one_k_point_ev": 2.289}, "mean_of_all_stacks": {"electron_barrier_ev": 1.997, "hole_barrier_ev": 3.656, "percent_with_a_gap": 100.0}, "partly_crystallised": false, "strongest_bragg_peak_of_the_cations": 0.183, "closest_pair_across_without_hydrogen": {"atoms": "Se–O", "angstrom": 3.01}, "hydrogens_on_no_anion": 0, "quench_ps": 13.8, "structure_from_learned_potential": {"lattice_angstrom": [[11.424, 0.0, 0.0], [-5.712, 9.894, 0.0], [0.0, 0.0, 26.858]], "sites_fractional": [["W", 0.1685, 0.6722, 0.0622], ["Se", 0.8359, 0.3403, 0.9994], ["Se", 0.8336, 0.3381, 0.1235], ["W", 0.3353, 0.0056, 0.0611], ["Se", 0.002, 0.6718, 0.0006], ["Se", 0.0011, 0.6722, 0.1239], ["W", 0.1679, 0.1718, 0.0618], ["Se", 0.8347, 0.8388, 0.0001], ["Se", 0.8345, 0.8395, 0.1237], ["W", 0.3346, 0.5055, 0.0621], ["Se", 0.002, 0.1728, 0.9998], ["Se", 0.0005, 0.1718, 0.1232], ["W", 0.5005, 0.8381, 0.0614], ["Se", 0.1686, 0.5058, 0.0004], ["Se", 0.1676, 0.5052, 0.1241], ["W", 0.5024, 0.3402, 0.0611], ["Se", 0.1675, 0.0053, 0.9998], ["Se", 0.1692, 0.0055, 0.1233], ["W", 0.6677, 0.6723, 0.0618], ["Se", 0.3344, 0.3388, 0.0002], ["Se", 0.3349, 0.3381, 0.1236], ["W", 0.8344, 0.0054, 0.0614], ["Se", 0.5002, 0.671, 0.0], ["Se", 0.5013, 0.6727, 0.1238], ["W", 0.6683, 0.1732, 0.0606], ["Se", 0.3344, 0.8377, 0.9997], ["Se", 0.3353, 0.8399, 0.1235], ["W", 0.8342, 0.5052, 0.0619], ["Se", 0.5012, 0.1727, 0.9987], ["Se", 0.5021, 0.1739, 0.1219], ["W", 0.0012, 0.8389, 0.0619], ["Se", 0.6694, 0.5071, 0.9994], ["Se", 0.6677, 0.5057, 0.1237], ["W", 0.0012, 0.3394, 0.0618], ["Se", 0.6676, 0.0047, 0.9991], ["Se", 0.6671, 0.006, 0.1222], ["O", 0.4597, 0.799, 0.4827], ["N", 0.6163, 0.6002, 0.4912], ["O", 0.1846, 0.2851, 0.3884], ["Si", 0.6295, 0.6515, 0.6726], ["Si", 0.0591, 0.7506, 0.2899], ["O", 0.4012, 0.9966, 0.6701], ["Si", 0.26, 0.9516, 0.7038], ["O", 0.607, 0.0528, 0.6237], ["O", 0.7717, 0.5215, 0.4408], ["O", 0.1801, 0.2232, 0.734], ["Si", 0.2254, 0.7, 0.3213], ["O", 0.3327, 0.5089, 0.5975], ["O", 0.2395, 0.606, 0.5172], ["Si", 0.787, 0.0537, 0.2921], ["O", 0.7807, 0.5675, 0.5477], ["Sc", 0.7293, 0.2905, 0.3374], ["O", 0.1478, 0.9507, 0.6692], ["Sc", 0.7487, 0.7364, 0.5538], ["O", 0.7711, 0.061, 0.789], ["O", 0.4569, 0.0528, 0.2225], ["O", 0.5628, 0.0653, 0.5341], ["Si", 0.127, 0.2078, 0.5186], ["Si", 0.105, 0.115, 0.3862], ["Si", 0.6922, 0.5079, 0.4955], ["Si", 0.5639, 0.124, 0.6683], ["O", 0.2387, 0.938, 0.5779], ["Si", 0.6938, 0.1142, 0.5711], ["O", 0.0751, 0.4429, 0.5808], ["Si", 0.5925, 0.1238, 0.2572], ["O", 0.983, 0.2726, 0.7316], ["Si", 0.8189, 0.7188, 0.7544], ["Si", 0.0889, 0.5537, 0.5395], ["O", 0.218, 0.6932, 0.4301], ["Si", 0.8718, 0.3464, 0.8591], ["O", 0.8839, 0.3553, 0.7991], ["Si", 0.5198, 0.9471, 0.3498], ["O", 0.5217, 0.8964, 0.761], ["O", 0.1084, 0.7329, 0.3471], ["Si", 0.2255, 0.4015, 0.4332], ["Si", 0.5373, 0.6081, 0.4398], ["O", 0.0617, 0.8867, 0.2735], ["N", 0.5353, 0.9858, 0.4099], ["O", 0.4643, 0.3458, 0.7277], ["O", 0.7838, 0.1808, 0.8729], ["Si", 0.1959, 0.7543, 0.8564], ["N", 0.3667, 0.5591, 0.4373], ["N", 0.9834, 0.0711, 0.6642], ["N", 0.6971, 0.0606, 0.2421], ["O", 0.3798, 0.7613, 0.6056], ["O", 0.6437, 0.1308, 0.7185], ["O", 0.1152, 0.1228, 0.2358], ["O", 0.7234, 0.0089, 0.4675], ["Si", 0.7867, 0.7771, 0.8689], ["Si", 0.3165, 0.6673, 0.4648], ["O", 0.9034, 0.7424, 0.8955], ["Si", 0.1655, 0.475, 0.8653], ["O", 0.9772, 0.1538, 0.4978], ["N", 0.2845, 0.4447, 0.8883], ["O", 0.785, 0.2742, 0.5741], ["Si", 0.468, 0.8344, 0.8161], ["O", 0.1392, 0.0912, 0.3301], ["O", 0.6773, 0.2829, 0.2656], ["O", 0.1626, 0.0533, 0.4269], ["Si", 0.0597, 0.6789, 0.7545], ["O", 0.9787, 0.5035, 0.4961], ["O", 0.8155, 0.9364, 0.8638], ["O", 0.1972, 0.8081, 0.7325], ["O", 0.8538, 0.2032, 0.3192], ["O", 0.8359, 0.474, 0.869], ["O", 0.1065, 0.8498, 0.4946], ["Si", 0.8988, 0.6362, 0.8503], ["O", 0.7247, 0.9586, 0.6986], ["O", 0.1441, 0.443, 0.805], ["O", 0.6425, 0.6849, 0.8943], ["N", 0.0517, 0.6897, 0.8195], ["O", 0.8793, 0.8757, 0.7389], ["Si", 0.7436, 0.0305, 0.8482], ["N", 0.5884, 0.2734, 0.647], ["O", 0.1799, 0.5435, 0.3268], ["O", 0.1833, 0.7357, 0.2652], ["O", 0.9215, 0.6697, 0.7336], ["O", 0.9077, 0.4202, 0.3709], ["Sc", 0.0196, 0.5573, 0.4266], ["O", 0.7796, 0.0398, 0.5617], ["Si", 0.6682, 0.0128, 0.742], ["O", 0.0559, 0.5409, 0.7368], ["O", 0.0113, 0.3877, 0.8882], ["O", 0.8404, 0.8841, 0.5071], ["O", 0.3104, 0.0827, 0.741], ["O", 0.5911, 0.504, 0.645], ["Si", 0.3094, 0.2141, 0.7184], ["Si", 0.5045, 0.3492, 0.667], ["Si", 0.0413, 0.018, 0.282], ["N", 0.7988, 0.6867, 0.8165], ["Si", 0.0635, 0.2205, 0.696], ["Si", 0.8331, 0.0178, 0.5078], ["O", 0.3372, 0.2391, 0.6565], ["O", 0.6603, 0.5894, 0.2642], ["O", 0.1647, 0.0888, 0.5236], ["Sc", 0.6985, 0.3789, 0.5802], ["Si", 0.1765, 0.3965, 0.6036], ["Si", 0.8479, 0.9304, 0.6865], ["O", 0.3332, 0.8444, 0.8256], ["Si", 0.7721, 0.6096, 0.3054], ["O", 0.6601, 0.9413, 0.3321], ["O", 0.5291, 0.4335, 0.8199], ["O", 0.5423, 0.0788, 0.317], ["O", 0.6693, 0.6324, 0.7289], ["O", 0.2089, 0.6304, 0.8794], ["O", 0.1447, 0.3517, 0.6605], ["O", 0.3842, 0.8095, 0.332], ["Si", 0.4456, 0.6661, 0.6099], ["O", 0.3567, 0.0613, 0.477], ["O", 0.7695, 0.7863, 0.6514], ["Si", 0.6544, 0.4466, 0.3973], ["O", 0.614, 0.7751, 0.4178], ["O", 0.6032, 0.2857, 0.4018], ["Sc", 0.7939, 0.8825, 0.364], ["N", 0.8803, 0.9793, 0.2916], ["Sc", 0.4068, 0.932, 0.5875], ["O", 0.1455, 0.253, 0.5766], ["Sc", 0.113, 0.0321, 0.6133], ["Sc", 0.4734, 0.5629, 0.8586], ["O", 0.9832, 0.8495, 0.5811], ["Si", 0.5814, 0.8924, 0.4444], ["O", 0.0953, 0.4204, 0.4246], ["O", 0.5509, 0.5052, 0.3992], ["Si", 0.1991, 0.0089, 0.4787], ["Sc", 0.5416, 0.1461, 0.4632], ["O", 0.5801, 0.7174, 0.5779], ["O", 0.4446, 0.6849, 0.8191], ["O", 0.2311, 0.3274, 0.4838], ["O", 0.9078, 0.6266, 0.279], ["O", 0.9449, 0.0442, 0.3944], ["O", 0.8048, 0.7256, 0.3451], ["O", 0.0802, 0.675, 0.5684], ["O", 0.5828, 0.9334, 0.857], ["Sc", 0.0366, 0.3645, 0.3517], ["O", 0.1839, 0.8457, 0.9001], ["Si", 0.0937, 0.8188, 0.5554], ["O", 0.6137, 0.3433, 0.5092], ["O", 0.4964, 0.6644, 0.6682], ["O", 0.7124, 0.4706, 0.3401], ["Si", 0.0201, 0.4022, 0.7663], ["H", 0.3717, 0.0099, 0.2383], ["H", 0.0595, 0.1174, 0.208], ["H", 0.6394, 0.5195, 0.24], ["H", 0.6561, 0.9779, 0.2199], ["H", 0.6272, 0.4791, 0.8208], ["H", 0.5059, 0.4048, 0.7846], ["H", 0.0959, 0.8375, 0.9045], ["H", 0.2524, 0.351, 0.9022]]}, "structure_after_r2scan": {"lattice_angstrom": [[11.424, 0.0, 0.0], [-5.712, 9.894, 0.0], [0.0, 0.0, 26.858]], "sites_fractional": [["W", 0.1687, 0.6691, 0.0611], ["Se", 0.8356, 0.3367, 0.9981], ["Se", 0.8338, 0.335, 0.1227], ["W", 0.3356, 0.0026, 0.0601], ["Se", 0.0022, 0.668, 0.9988], ["Se", 0.0014, 0.669, 0.1231], ["W", 0.1683, 0.1685, 0.0608], ["Se", 0.8351, 0.8359, 0.9984], ["Se", 0.8349, 0.8358, 0.1227], ["W", 0.334, 0.5016, 0.061], ["Se", 0.0022, 0.1698, 0.9983], ["Se", 0.0008, 0.1686, 0.1224], ["W", 0.5008, 0.8347, 0.0602], ["Se", 0.1683, 0.5028, 0.9989], ["Se", 0.1678, 0.5021, 0.1234], ["W", 0.5024, 0.3365, 0.0601], ["Se", 0.1681, 0.0026, 0.9984], ["Se", 0.1691, 0.0016, 0.1227], ["W", 0.668, 0.6691, 0.0603], ["Se", 0.3347, 0.3353, 0.9988], ["Se", 0.3355, 0.3351, 0.1229], ["W", 0.835, 0.0021, 0.0601], ["Se", 0.4994, 0.6671, 0.9984], ["Se", 0.5015, 0.6689, 0.1228], ["W", 0.6685, 0.1696, 0.0596], ["Se", 0.3349, 0.8349, 0.9983], ["Se", 0.3358, 0.8366, 0.1228], ["W", 0.8349, 0.5023, 0.0607], ["Se", 0.5016, 0.1694, 0.9974], ["Se", 0.503, 0.1709, 0.1214], ["W", 0.0016, 0.8354, 0.0605], ["Se", 0.6693, 0.5033, 0.998], ["Se", 0.6681, 0.5027, 0.1227], ["W", 0.0014, 0.3363, 0.0607], ["Se", 0.668, 0.0014, 0.9977], ["Se", 0.6676, 0.0021, 0.1213], ["O", 0.4613, 0.8009, 0.4844], ["N", 0.6192, 0.6031, 0.4918], ["O", 0.1903, 0.2875, 0.3886], ["Si", 0.6297, 0.6504, 0.6718], ["Si", 0.0616, 0.753, 0.2911], ["O", 0.3983, 0.9938, 0.6699], ["Si", 0.2575, 0.9489, 0.7037], ["O", 0.6049, 0.0526, 0.6236], ["O", 0.7706, 0.521, 0.4413], ["O", 0.1757, 0.2196, 0.7337], ["Si", 0.2287, 0.7035, 0.3224], ["O", 0.3322, 0.5099, 0.5983], ["O", 0.2403, 0.6071, 0.5179], ["Si", 0.7854, 0.0525, 0.2933], ["O", 0.7819, 0.5693, 0.548], ["Sc", 0.73, 0.2926, 0.3362], ["O", 0.1456, 0.9489, 0.6691], ["Sc", 0.7498, 0.7379, 0.5542], ["O", 0.7688, 0.0578, 0.7887], ["O", 0.4519, 0.0573, 0.2252], ["O", 0.5639, 0.068, 0.5342], ["Si", 0.1276, 0.2103, 0.5188], ["Si", 0.1071, 0.1178, 0.3864], ["Si", 0.6929, 0.5088, 0.496], ["Si", 0.5602, 0.121, 0.6687], ["O", 0.2386, 0.9391, 0.5778], ["Si", 0.6936, 0.117, 0.5717], ["O", 0.0746, 0.4436, 0.5808], ["Si", 0.5889, 0.1216, 0.2576], ["O", 0.9784, 0.2697, 0.7312], ["Si", 0.8204, 0.7188, 0.7537], ["Si", 0.0889, 0.5545, 0.5393], ["O", 0.2213, 0.6961, 0.4308], ["Si", 0.8673, 0.3441, 0.8591], ["O", 0.8804, 0.3543, 0.799], ["Si", 0.5225, 0.95, 0.3513], ["O", 0.52, 0.8904, 0.7607], ["O", 0.1114, 0.7356, 0.3484], ["Si", 0.2277, 0.4036, 0.4329], ["Si", 0.5388, 0.6101, 0.4407], ["O", 0.0596, 0.8864, 0.2748], ["N", 0.5345, 0.987, 0.4117], ["O", 0.4595, 0.3447, 0.7272], ["O", 0.7788, 0.1783, 0.8719], ["Si", 0.1943, 0.7501, 0.8563], ["N", 0.3683, 0.5616, 0.4381], ["N", 0.9814, 0.0708, 0.6633], ["N", 0.6922, 0.0561, 0.2443], ["O", 0.3806, 0.763, 0.6063], ["O", 0.64, 0.127, 0.7188], ["O", 0.1109, 0.1233, 0.2366], ["O", 0.7241, 0.0118, 0.4683], ["Si", 0.7892, 0.7788, 0.8689], ["Si", 0.3185, 0.6693, 0.4658], ["O", 0.9059, 0.744, 0.8942], ["Si", 0.16, 0.4684, 0.8654], ["O", 0.9773, 0.1578, 0.499], ["N", 0.2758, 0.4341, 0.8881], ["O", 0.7829, 0.2772, 0.5754], ["Si", 0.4662, 0.8302, 0.8162], ["O", 0.1375, 0.0922, 0.3302], ["O", 0.6753, 0.2818, 0.2655], ["O", 0.1655, 0.0546, 0.4264], ["Si", 0.0586, 0.6762, 0.7543], ["O", 0.9804, 0.5052, 0.4953], ["O", 0.8173, 0.9373, 0.8631], ["O", 0.196, 0.8053, 0.732], ["O", 0.8531, 0.2036, 0.3198], ["O", 0.8354, 0.4739, 0.8693], ["O", 0.1069, 0.8512, 0.4945], ["Si", 0.8979, 0.6342, 0.8501], ["O", 0.7229, 0.9565, 0.6981], ["O", 0.1394, 0.4386, 0.8048], ["O", 0.6463, 0.6873, 0.8945], ["N", 0.0503, 0.6876, 0.8188], ["O", 0.8794, 0.8756, 0.7383], ["Si", 0.7422, 0.0287, 0.8482], ["N", 0.5842, 0.2706, 0.6475], ["O", 0.1829, 0.5467, 0.3281], ["O", 0.1868, 0.7397, 0.2665], ["O", 0.9216, 0.6686, 0.7327], ["O", 0.9109, 0.424, 0.3698], ["Sc", 0.0242, 0.5598, 0.4255], ["O", 0.7795, 0.0427, 0.5624], ["Si", 0.6655, 0.009, 0.7421], ["O", 0.0533, 0.5377, 0.736], ["O", 0.0062, 0.3834, 0.8878], ["O", 0.8417, 0.8877, 0.508], ["O", 0.3081, 0.0807, 0.7406], ["O", 0.5885, 0.5013, 0.6442], ["Si", 0.3055, 0.2115, 0.7184], ["Si", 0.5, 0.3466, 0.667], ["Si", 0.0395, 0.0178, 0.2822], ["N", 0.798, 0.6855, 0.8157], ["Si", 0.0601, 0.2193, 0.6958], ["Si", 0.8337, 0.0211, 0.5086], ["O", 0.3326, 0.2355, 0.6561], ["O", 0.6689, 0.6093, 0.2683], ["O", 0.1629, 0.0896, 0.5234], ["Sc", 0.6976, 0.3827, 0.5819], ["Si", 0.1759, 0.3977, 0.6041], ["Si", 0.8468, 0.9296, 0.6861], ["O", 0.3313, 0.8403, 0.8251], ["Si", 0.7777, 0.6156, 0.308], ["O", 0.6623, 0.9434, 0.3352], ["O", 0.5397, 0.4629, 0.8187], ["O", 0.547, 0.082, 0.3186], ["O", 0.6712, 0.6319, 0.7277], ["O", 0.2061, 0.6252, 0.8787], ["O", 0.143, 0.3516, 0.6608], ["O", 0.3876, 0.8125, 0.3328], ["Si", 0.4457, 0.667, 0.6105], ["O", 0.3576, 0.0648, 0.4789], ["O", 0.7695, 0.7857, 0.6505], ["Si", 0.6537, 0.4469, 0.3977], ["O", 0.6148, 0.7769, 0.4193], ["O", 0.6037, 0.2863, 0.4022], ["Sc", 0.7976, 0.8847, 0.3659], ["N", 0.8782, 0.9776, 0.2937], ["Sc", 0.4071, 0.9326, 0.5866], ["O", 0.1475, 0.2555, 0.5768], ["Sc", 0.1137, 0.0334, 0.6134], ["Sc", 0.4686, 0.5647, 0.8644], ["O", 0.9833, 0.8501, 0.581], ["Si", 0.5818, 0.8942, 0.4457], ["O", 0.0973, 0.4215, 0.4239], ["O", 0.5502, 0.5053, 0.4002], ["Si", 0.1996, 0.0107, 0.4788], ["Sc", 0.5424, 0.148, 0.4635], ["O", 0.5801, 0.7178, 0.5785], ["O", 0.4417, 0.6804, 0.8206], ["O", 0.2317, 0.3293, 0.4839], ["O", 0.9107, 0.6264, 0.2814], ["O", 0.9478, 0.0495, 0.3963], ["O", 0.8147, 0.7287, 0.3497], ["O", 0.0803, 0.6758, 0.5683], ["O", 0.5815, 0.9298, 0.8565], ["Sc", 0.0374, 0.366, 0.3507], ["O", 0.1842, 0.8422, 0.8998], ["Si", 0.0939, 0.8196, 0.5552], ["O", 0.6143, 0.345, 0.5105], ["O", 0.4965, 0.6635, 0.6685], ["O", 0.7118, 0.4724, 0.3406], ["Si", 0.016, 0.3995, 0.7663], ["H", 0.3782, 0.968, 0.2326], ["H", 0.0582, 0.1154, 0.2075], ["H", 0.6461, 0.5497, 0.2402], ["H", 0.6668, 0.9873, 0.2167], ["H", 0.6362, 0.5327, 0.8142], ["H", 0.5082, 0.4228, 0.7856], ["H", 0.0977, 0.8363, 0.9054], ["H", 0.242, 0.3425, 0.9041]]}, "definitions": "The barrier for holes is the channel's valence edge less the insulator's, and that for electrons is the insulator's conduction edge less the channel's. By our own rule, the glass's valence edge passes over one filled level for every 20 anions, which in oxides usually puts it 0.2 to 0.7 eV under the highest, and with nitrogen can put it further. Its conduction edge passes over up to as many empty levels that are spread over fewer than ten atoms.", "run_times": ["r²SCAN and HSE06 on the channel in our DFT code, 2 runs (3 to 12 atoms): 24 to 45 s each on 16 vCPUs (AMD EPYC, Intel Xeon).", "melt, quench and vibrations of the glass with PET-MAD, 6 runs (115 atoms): 2,435 to 3,350 s each on 4 vCPUs (AMD EPYC).", "r²SCAN relaxation of the glass in our DFT code, 6 runs (115 atoms): 192 to 335 s each on 16 vCPUs (AMD EPYC, Intel Xeon).", "levels of the glass in our DFT code, once with HSE06 and twice with dielectric-dependent PBE0, 6 runs (115 atoms): 290 to 438 s each on 16 vCPUs (AMD EPYC, Intel Xeon).", "melt and quench of the film with PET-MAD, 16 runs (152 atoms): 2,594 to 3,321 s each on 4 vCPUs (AMD EPYC).", "relaxation of the sheet on the film with PET-MAD and D3, 16 runs (188 atoms): 354 to 867 s each on 4 vCPUs (AMD EPYC, Intel Xeon).", "r²SCAN+rVV10 relaxation of the stack in our DFT code, 16 runs (188 atoms): 85 to 270 s each on 16 vCPUs (AMD EPYC, Intel Xeon)."]}